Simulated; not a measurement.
{"formula": "AgBC4N4", "space_group": "P-43m", "property": "quasiparticle band gap", "method": {"name": "G₀W₀ from r²SCAN with the DFT code's correction for the incomplete basis, without phonons or spin–orbit coupling, but for the values that name the coupling", "program": "The DFT code, with the basis correction from", "known_error": "In our tests on 29 compounds of Ag, G₀W₀ from r²SCAN with the basis correction and the self-energy's diagonal alone missed 16 measured band gaps by 0.2 eV on average (by 7% in the median) and by 0.4 at worst, and was too wide in 4 and too narrow in 12. It lay from 0.27 eV below to 0.70 eV above the 13 measured optical gaps, which excitons can lower, and differed from them by 9% in the median. Spin–orbit coupling was included in those tests."}, "notes": ["For the gap with spin–orbit coupling, each band edge is moved as the coupling moves it in r²SCAN.", "Excitons absorb light below this gap: by some tens of meV in a covalent semiconductor, by up to several tenths of an eV in an oxide, and by 1 to 4 eV where molecular ions or separate groups, such as NO₂⁻ or VO₄³⁻, hold them.", "Coordinates of k are in the reciprocal axes of the conventional cell."], "values": {"band_gap_eV": 7.95, "gap_type": "indirect", "valence_top_at": "M", "conduction_bottom_at": "near k = (0.14, 0.14, 0.14)", "least_direct_gap_eV": 8.04, "least_direct_gap_at": "near k = (0.19, 0.19, 0.19)", "numerical_error_eV": 0.25, "quasiparticle_weight_at_valence_top": 0.76, "quasiparticle_weight_at_conduction_bottom": null, "gap_between_the_same_states_in_r²SCAN_eV": null, "gap_between_the_same_states_with_bare_exchange_eV": null, "band_gap_with_spin_orbit_eV": 7.8, "least_direct_gap_with_spin_orbit_eV": 7.87}, "structure": {"cell": {"a": 5.744}, "sites": [["Ag", "1a", 0, 0, 0], ["B", "1b", 0.5, 0.5, 0.5], ["C", "4e", 0.3408, 0.3408, 0.3408], ["N", "4e", 0.2251, 0.2251, 0.2251]], "relaxed_in": "r²SCAN", "starting_structure": "a calculated one from the Materials Project"}, "ground_state": {"method": "r²SCAN", "program": "dft", "energy_above_hull_meV_per_atom": 585, "band_gap_eV": 4.62, "magnetic_order": "none"}, "notes_on_the_results": {"notes": ["On 32 k-points, with the screening and the empty bands cut off at 100 eV, G₀W₀'s gap is an unconverged 7.40 eV at the final edges' k-points. Extrapolating the mesh, from 16 and 32 points, changes that by −0.02 eV. The DFT code's own correction for the incomplete basis, taken from two further runs on that finer mesh, one without it and one with it and with the program's own choice of bands and screening cutoff, changes it by +0.57 eV. An edge lies between the mesh's points, where the correction is interpolated. The numerical error is about ±0.25 eV, mostly from the basis. The basis's share of that error isn't measured for this crystal, but is taken as 40% of the correction, and at least 0.25 eV.", "The correction brings another state to the conduction bottom, which lies between the mesh's points, so its weight Z and the gaps between the same states aren't given.", "The compact d levels of Ag converge very slowly with the basis in GW, so where they form a band edge, the gap rests on the DFT code's correction for that basis, and may be off by a few tenths of an eV.", "As is usual, this G₀W₀ takes only the self-energy's diagonal, and linearises the quasiparticle equation. The weights Z are from the runs without the basis correction.", "The DFT code gives the quasiparticle levels and their correction for the basis, and our own scripts extrapolate them in k-points and interpolate them onto a denser mesh of k-points."]}, "run_times": {"this_property": ["G₀W₀@r²SCAN quasiparticle energies with their ground state, 2 runs (10 atoms, 459 bands, 100 eV screening cutoff): 15 s (16 k-points) and 22 s (32 k-points) on 4 vCPUs (Intel Xeon).", "r²SCAN single point with band energies, 2 runs (10 atoms, 54 k-points, bands at 3 k-points): 4 to 16 s each on 4 vCPUs.", "G₀W₀@r²SCAN quasiparticle energies without the basis correction, with their ground state (10 atoms, 32 k-points, 459 bands, 100 eV screening cutoff): 33 s on 4 vCPUs (Intel Xeon).", "G₀W₀@r²SCAN quasiparticle energies with the basis correction, with their ground state (10 atoms, 32 k-points, 274 bands, 101 eV screening cutoff): 33 s on 4 vCPUs (Intel Xeon).", "r²SCAN+SOC single point with band energies (10 atoms, 54 k-points, with a search for the band edges over many further k-points): 13 s on 4 vCPUs (Intel Xeon 6975P-C).", "Together these used 9.1 vCPU-minutes."]}}